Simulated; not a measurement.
{"formula": "Hg3TeO6", "space_group": "Ia-3", "property": "spin–orbit splittings at the band edges", "method": {"name": "r²SCAN with spin–orbit coupling", "program": "dft", "known_error": "In our tests on 11 semiconductors with no atom heavier than tellurium, r²SCAN's split-off energies were typically 5% under the measured ones (in Carrier and Wei, arXiv:cond-mat/0403409), while its gaps are usually too narrow, and its spin splittings have had only one test against measurement (Sakano et al., arXiv:1205.3005)."}, "notes": ["The bands, and so the gap, were made self-consistent with spin–orbit coupling, with no atom moved.", "The crystal has an inversion, which with time reversal keeps every level twofold, so no band's spins are split.", "The remaining notes are on the crystal's structure and ground state.", "The gap in r²SCAN is typically 20 to 30% too narrow, by our tests."], "caution": "The crystal's structure or ground state is in some doubt; see the notes after the results.", "values": {"r²SCAN_gap_without_the_coupling_eV": 1.62, "r²SCAN_gap_with_the_coupling_eV": 1.61, "valence_top_at": "Γ", "conduction_bottom_at": "Γ", "valence_spin_splitting_meV": 0, "valence_spin_splitting_coefficient_α_eV_Å": 0, "conduction_spin_splitting_meV": 0, "conduction_spin_splitting_coefficient_α_eV_Å": 0}, "structure": {"cell": {"a": 13.583}, "sites": [["Hg", "48e", 0.0448, 0.1255, 0.7031], ["Te", "8a", 0, 0, 0], ["Te", "8b", 0.25, 0.25, 0.25], ["O", "48e", 0.0029, 0.004, 0.357], ["O", "48e", 0.1068, 0.2469, 0.2538]], "relaxed_in": "r²SCAN", "starting_structure": "a measured one from the Crystallography Open Database"}, "ground_state": {"method": "r²SCAN", "program": "dft", "energy_above_hull_meV_per_atom": 0, "magnetic_order": "none"}, "notes_on_the_results": {"notes": ["Without the coupling, neither edge is a threefold level that lies clear of the other bands, so no split-off energy is given.", "The remaining notes are on the crystal's structure and ground state.", "Learned potentials relaxed some other structures of this formula and put them higher, and DFT didn't calculate them, so one may still be lower."]}, "run_times": {"this_property": ["r²SCAN+SOC single point with band energies (80 atoms, 2×2×2 k-mesh, with a search for the band edges over many further k-points): 95 s on 16 vCPUs (Intel Xeon)."]}}